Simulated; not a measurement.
{"material": "amorphous SiO₂/largely crystalline HfO₂ with an oxide layer of 50% In and 50% Mo", "family": "dipole layers between amorphous silica and largely crystalline hafnia", "design": {"dopant": "Mo", "codopant": "In", "share": 50}, "added_cations_1e14_per_cm2": {"In": 3.63, "Mo": 3.63}, "method": "Learned potentials made this structure. NEP89 quenched the two films, and PET-MAD relaxed them, and then, with every mass set to 25 u, melted the middle of the stack at 5000 K, held it at 3200 K for 4.5 ps, cooled it to 1400 K in 9 ps and then to 100 K, and relaxed it. r²SCAN in our DFT code at 500 eV (PAW, Γ point, dipole correction) then relaxed it for up to 12 steps, towards 0.12 eV/Å. Atoms tagged 0 stayed where the potentials put them, and those tagged 2 moved as one body. The undoped stacks' and crystalline oxides' values were calculated beforehand in our DFT code, with the same PAW files. A threshold shift is the vacuum step of a blank, which is the same stack with a layer of HfO₂, less this stack's.", "check_against_measurements": {"summary": "This method missed its check against measured shifts twice. At first, against the stack with no layer, only three of La, Al, Y, Mg and Sc had the right sign, where four were asked. The blank was brought in after that, and Ti, Ta, Sr and three lanthanides were tried, the last with Y standing in for them in the melt. Differences between layers were then 0.32 V off (root mean square), where 0.25 was allowed and predicting no change gives 0.44. Against the blank, ten of the 11 shifts were too negative, and two of the three measured as positive weren't reproduced. The most negative shift was about twice the largest reported for it, and for the four new elements with negative measured shifts, differences were no better than predicting none. So the check supports a large change's direction, and not its size. Most measured doses are unknown, and two values are inferred from abstracts. The other elements, and the gap, thickness and energy, are unchecked.", "properties": {"threshold shift": {"bar": "missed, with differences between layers 0.32 V off, where 0.25 was allowed and predicting no change gives 0.44, and two of three measured positive shifts not reproduced", "least_change_taken_as_resolved": "0.75 V"}}}, "limits": "There is no silicon channel, gate metal or fixed charge, and the layer was put at the interface by hand. The potentials have no explicit long-range electrostatics. PET-MAD's energies favour large dipoles more than r²SCAN's do, so it probably exaggerates differences between layers. The slab's free faces can set its gap. The melt's height is fixed by an assumed volume for each oxide, which the added thickness mostly repeats.", "zero_of_the_shifts": "The blank only adds HfO₂ to HfO₂, which should shift nothing, yet its vacuum step lies 0.26 ± 0.05 V from that of the stack with no layer, for an unknown cause. So the zero of these shifts is unsure by about that much, and those from the blank were mostly more negative than the measured ones. This layer's mean shift is negative from the blank and positive from the stack with no layer, so the calculation doesn't show which way it moves a threshold.", "cells": 126, "threshold_shift_V": {"mean": -0.236, "standard_error": 0.079}, "added_thickness_angstrom": {"mean": 3.473, "standard_error": 0.025}, "slab_gap_r2SCAN_plus_HSE06_opening_eV": {"mean": 3.318, "standard_error": 0.054}, "energy_per_cation_from_crystalline_oxide_eV": {"mean": 0.106, "standard_error": 0.037}, "single_cells_shifts_V": [-0.44, 0.83, 0.36, -2.17, -0.34, -1.41, 0.46, 0.48, -0.06, -0.05, -1.06, 0.38, 0.23, 0.4, 0.17, -0.26, -2.7, -1.61, -0.86, 0.57, 0.08, -0.69, 1.04, 0.55, -0.61, 0.14, -0.94, 0.58, 0.2, -0.56, 0.32, -0.01, -0.5, 0.42, 0.35, -0.79, -0.9, -1.19, -0.04, 0.3, 0.04, 0.49, -1.07, -0.43, -0.98, 0.68, 0.13, -0.81, -2.4, 0.02, -1.6, 0.23, 0.34, 1.24, 0.03, 0.66, -2.19, 0.72, 0.68, -0.9, 0.14, -0.66, 0.54, 0.05, -0.5, 0.3, 0.36, 0.11, -0.63, -0.13, -0.22, 0.16, -2.28, -2.35, 0.82, -2.58, 0.4, -1.1, -0.03, -0.84, 0.15, 0.47, 0.06, -0.44, 0.21, 0.36, -2.59, 0.46, -0.3, 0.58, -0.67, -1.13, -0.37, 0.37, 0.54, 0.12, -1.24, 0.79, 0.49, -1.24, -0.43, 0.33, 0.35, 0.67, -1.1, -0.36, 0.26, 0.39, 0.05, -2.72, -0.65, -0.77, -0.4, 1.21, 0.32, -1.14, -0.62, -1.21, 0.11, 1.6, 0.97, -0.26, -0.72, 0.25, 0.87, -0.48], "report": "Means over 126 cells, each ± its standard error. Learned potentials melted, quenched and relaxed them, and r²SCAN relaxed their middles further.\nLeft out: 2 because the gap was under 0.2 eV.\nThreshold shift from the blank: −0.24 ± 0.08 V. Single cells scatter by 0.89 V, with quartiles of −0.71, +0.03 and +0.37 V.\nThat is a dipole of −0.09 ± 0.03 D for each added cation, counted positive where the hafnia's side is positive.\nFrom the stack with no layer, the shift would be +0.02 ± 0.08 V. The check against measurements didn't settle which zero is better. The two zeros give opposite signs here.\nFormal ionic charges on the same atoms, with no electronic screening, would give −0.13 ± 0.39 V from the blank.\nIn 4 of the cells, HSE06 at fixed atoms moves the shift by −0.03 ± 0.03 V. That isn't included.\nNo measured shift was compared for In.\nNo measured shift was compared for Mo.\nIn: effective coordination number 4.7, with In–O bonds of 2.11 Å. Of its oxygens, 28% also bind Si and 49% Hf. Its depths have a standard deviation of 2.2 Å.\nMo: effective coordination number 4.1, with Mo–O bonds of 1.80 Å. Of its oxygens, 14% also bind Si and 46% Hf. Its depths have a standard deviation of 1.7 Å.\nAgainst the stack with no layer, Si–O–Si bridges change by +0.2 ± 0.2 a cell, and oxygens on just one Si by −0.2 ± 0.4. Against the blank, whose HfO₂ itself opens about two bridges, they change by +2.2 ± 0.2 and −4.3 ± 0.4.\nCells with an O–O bond: 1.\nThickness added to the stack with no layer: +3.47 ± 0.03 Å. The melt was held 3.34 Å taller, by an assumed 46.0 Å³ for each added cation with its oxygen, so this thickness mostly repeats an input.\nGap of the whole slab: 3.32 ± 0.05 eV, against 5.09 in the blank. It is r²SCAN's mean of 2.25 eV, plus the 1.07 eV that HSE06 adds in 4 of the cells.\nIn r²SCAN the highest filled state lies 95% on O, with 39% in the two unmelted outer layers. In r²SCAN the lowest empty state lies 54% on Mo, 39% on O, with 0% in the two unmelted outer layers. A state's shares are as our DFT code divides it among the atoms, and another division would give other shares.\nEnergy to take in a cation from In₂O₃ (space group 206, relaxed in r²SCAN in VASP) and MoO₃ (space group 52, relaxed in r²SCAN in VASP): +0.11 ± 0.04 eV. It includes what the fast quench leaves in the glass.\nr²SCAN's root mean square force on the melted atoms was 0.20 eV/Å before it relaxed them. The largest force left in a cell has a median of 0.10 eV/Å, and is at most 1.71.", "run_times": ["melt and quench of 2 cells with the learned potential PET-MAD, 64 runs (170 atoms): 1,964 to 9,350 s each on 4 vCPUs (AMD EPYC, Intel Xeon).", "r²SCAN relaxation in our DFT code, 128 runs (170 atoms): 116 to 1,309 s each on 16 vCPUs (AMD EPYC, Intel Xeon).", "HSE06 single point in our DFT code, 4 runs (170 atoms): 805 to 995 s each on 16 vCPUs (Intel Xeon)."]}